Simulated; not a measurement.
{"material": "amorphous Ti₁₅Bi₉Si₅Te₇₁ oxide", "family": "optical oxide films and glasses", "design": {"base": "Te", "second": "Ti", "second_percent": 15, "third": "Si", "third_percent": 5, "fourth": "Bi", "fourth_percent": 9}, "nominal_atomic_percent": {"Bi": 3.05, "O": 66.16, "Si": 1.69, "Te": 24.03, "Ti": 5.08}, "method": "One cell of this glass, which learned potentials quenched from the melt and DFT then relaxed. One cell's values scatter about the glass's. Springs kept the hot anions from pairing. So fast a quench leaves more disorder than a real glass has, and the composition may really crystallise or unmix. VASP then calculated the cells in r²SCAN+rVV10 at one k-point, without spin. A cell counts as relaxed if no force is over 0.15 eV/Å. A learned potential proposes how the ions follow a strain or a field, and directions in which it slides are pinned. That can leave one cell's modulus a fifth too high. The moduli are Voigt's averages, an upper bound. Neighbours are counted within 1.32 times the cation's usual distance to its three nearest anions, and their means are over the cations. The mean bond length averages each kind of bond's median. The formation energy is from the elements' crystals and molecules, whose runs had their own cutoff and k-meshes, with no correction. The electrons' responses are plain r²SCAN's. The spectrum is of independent electrons on a finer mesh, with the empty bands raised by HSE06's shift. Tauc's line is fitted where α is 30,000 to 200,000 per cm, and no gap is given where it ends well below the cells' lowest transitions. The index is at 633 nm, from ε∞ in a finite field, with that spectrum's dispersion.", "check_against_measurements": {"summary": "Against measurements on dense films and bulk glasses of oxides and oxynitrides, this method's mean error, and its root-mean-square error in a change, were: density 1% low and 5% (45 cases); Young's modulus 18% low and 21% (29 cases); index 1% high and 3% (34 cases); dielectric constant κ 3% low and 37% (76 cases); Tauc gap 13% low and 23% (31 cases, and 1 with no value). Over amorphous materials of all sorts, they were 1% high and 2% for 50 bond lengths, and 1% high and 13% for 53 coordination numbers. No formation energy or thermal conductivity was compared.", "properties": {"density": {"bar": "met", "least_change_taken_as_resolved": "12%"}, "Young's modulus": {"bar": "missed, with an error in a change of 21% (23% among films), against a bar of 11% and 64% for predicting no change", "least_change_taken_as_resolved": "26%"}, "refractive index": {"bar": "missed, with an error in a change of 4.1% among films, against a bar of 3.5% and 19% for predicting no change", "least_change_taken_as_resolved": "7%"}, "dielectric constant κ": {"bar": "missed, with an error in a change of 37% (45% among films), against a bar of 15% and 90% for predicting no change", "least_change_taken_as_resolved": "57%"}, "Tauc gap": {"bar": "missed, with an error in a change of 23%, against a bar of 9% and 39% for predicting no change", "least_change_taken_as_resolved": "26%"}, "mean bond length": {"bar": "missed, with an error in a change of 2.7% among films, against a bar of 2% and 22% for predicting no change", "least_change_taken_as_resolved": "4%"}, "mean coordination number": {"bar": "missed, with an error in a change of 13% (15% among films), against a bar of 10% and 69% for predicting no change", "least_change_taken_as_resolved": "17%"}}}, "atoms_in_the_cell": {"Bi": 4, "O": 66, "Si": 1, "Te": 24, "Ti": 5}, "density_g_per_cm3": 5.68, "youngs_modulus_gpa": 56.083, "mean_coordination": 4.441, "mean_bond_length_angstrom": 2.02, "formation_energy_ev_per_atom": -1.519, "static_dielectric_constant": 20.955, "refractive_index": 2.22, "tauc_gap_ev": 3.658, "bulk_modulus_gpa": 34.341, "shear_modulus_gpa": 22.839, "electronic_dielectric_constant": 4.641, "hse06_gap_between_levels_at_gamma_ev": 3.771, "failures": [], "structure_from_the_learned_potential": {"cubic_cell_side_angstrom": 11.392, "positions_angstrom": {"Bi": [[3.359, 1.117, 7.665], [5.273, 0.677, 10.769], [4.691, 4.11, 5.217], [0.343, 9.367, 2.835]], "O": [[3.408, 5.633, 4.006], [9.755, 4.268, 5.599], [4.342, 8.007, 4.656], [3.974, 10.844, 8.986], [10.344, 9.216, 4.834], [8.415, 2.191, 2.59], [5.04, 6.309, 6.907], [3.328, 0.385, 0.319], [1.237, 0.256, 2.283], [3.833, 7.001, 9.596], [7.48, 10.249, 10.468], [10.005, 3.385, 0.411], [0.631, 0.137, 8.428], [0.294, 8.774, 7.164], [7.764, 6.889, 2.288], [3.623, 10.143, 2.473], [1.82, 9.274, 4.89], [2.771, 3.207, 6.232], [7.044, 4.009, 7.385], [4.068, 5.043, 1.583], [10.946, 3.759, 9.416], [0.878, 4.308, 4.482], [2.315, 2.762, 1.206], [0.365, 1.42, 10.901], [0.32, 11.308, 5.895], [5.278, 2.647, 0.248], [9.452, 11.376, 8.384], [4.988, 2.433, 8.021], [10.496, 6.208, 0.209], [9.83, 11.048, 3.012], [8.194, 6.658, 10.335], [7.265, 1.725, 9.334], [5.792, 8.621, 8.471], [5.597, 2.147, 4.863], [7.514, 0.388, 4.28], [9.999, 8.157, 2.278], [9.175, 6.802, 4.481], [7.884, 9.062, 3.751], [2.712, 2.064, 9.641], [6.225, 11.361, 1.245], [9.353, 5.564, 7.918], [10.809, 10.129, 10.755], [1.774, 5.916, 8.489], [8.222, 4.153, 9.988], [4.36, 9.231, 11.092], [9.322, 0.702, 5.823], [1.677, 8.947, 0.796], [1.841, 7.485, 3.122], [3.243, 3.189, 3.583], [0.054, 6.628, 5.494], [3.215, 0.573, 5.141], [11.054, 7.379, 9.342], [6.388, 5.293, 0.858], [8.947, 8.656, 8.735], [5.378, 11.361, 6.628], [0.32, 2.404, 6.665], [3.304, 4.573, 10.47], [8.929, 0.661, 0.585], [10.405, 2.13, 4.015], [5.642, 4.947, 9.659], [2.052, 8.827, 9.291], [8.284, 9.694, 6.405], [9.534, 2.643, 7.769], [6.254, 4.853, 3.69], [3.637, 8.676, 7.176], [10.245, 4.935, 2.646]], "Si": [[8.758, 7.786, 3.232]], "Te": [[3.458, 8.663, 1.292], [5.35, 8.146, 6.523], [8.499, 2.116, 4.561], [1.458, 2.523, 5.037], [5.916, 6.192, 2.451], [9.24, 5.059, 1.013], [10.186, 7.901, 6.223], [0.967, 10.989, 10.279], [3.836, 5.321, 8.696], [2.559, 7.318, 4.871], [10.72, 4.252, 7.466], [7.87, 10.52, 0.913], [9.424, 2.613, 9.955], [6.815, 2.127, 7.564], [7.93, 10.212, 8.364], [9.637, 7.905, 10.537], [1.579, 3.001, 10.788], [5.08, 0.309, 4.802], [3.03, 0.703, 2.134], [1.527, 7.123, 9.953], [10.151, 1.354, 2.125], [7.547, 5.52, 8.729], [1.573, 10.074, 6.612], [2.482, 4.607, 2.557]], "Ti": [[5.014, 4.329, 11.381], [8.72, 10.4, 4.75], [4.097, 9.047, 9.172], [10.568, 5.293, 4.42], [10.617, 0.841, 7.17]]}}, "structure_relaxed_by_dft": {"cubic_cell_side_angstrom": 11.514, "positions_angstrom": {"Bi": [[3.36, 1.158, 7.758], [5.239, 0.82, 10.807], [4.707, 4.116, 5.205], [0.356, 9.476, 2.863]], "O": [[3.412, 5.704, 4.035], [9.9, 4.304, 5.649], [4.382, 8.07, 4.755], [3.917, 10.959, 9.073], [10.496, 9.29, 4.901], [8.535, 2.125, 2.655], [4.981, 6.386, 7.05], [3.342, 0.414, 0.345], [1.279, 0.238, 2.327], [3.804, 7.081, 9.715], [7.675, 10.306, 10.574], [10.067, 3.451, 0.417], [0.632, 0.299, 8.567], [0.342, 8.809, 7.18], [7.862, 6.955, 2.37], [3.675, 10.259, 2.454], [1.872, 9.388, 4.947], [2.784, 3.237, 6.238], [7.114, 3.997, 7.536], [4.126, 5.163, 1.585], [10.993, 3.876, 9.551], [0.876, 4.321, 4.51], [2.372, 2.819, 1.207], [0.43, 1.481, 11.037], [0.32, 11.376, 6.02], [5.34, 2.772, 0.197], [9.591, 11.428, 8.42], [5.033, 2.452, 8.139], [10.593, 6.283, 0.21], [9.997, 11.158, 3.061], [8.335, 6.671, 10.378], [7.307, 1.621, 9.393], [5.742, 8.715, 8.59], [5.591, 2.113, 4.961], [7.647, 0.358, 4.353], [10.119, 8.253, 2.299], [9.346, 6.88, 4.515], [8.042, 9.15, 3.83], [2.827, 2.094, 9.81], [6.277, 0.069, 1.081], [9.415, 5.522, 7.981], [10.94, 10.311, 10.845], [1.783, 5.98, 8.613], [8.226, 4.137, 10.061], [4.286, 9.334, 11.196], [9.474, 0.706, 5.884], [1.678, 9.082, 0.837], [1.89, 7.613, 3.155], [3.358, 3.264, 3.563], [0.075, 6.65, 5.531], [3.239, 0.52, 5.275], [11.164, 7.439, 9.43], [6.457, 5.423, 0.879], [9.047, 8.72, 8.799], [5.388, 0.019, 6.779], [0.331, 2.409, 6.653], [3.362, 4.651, 10.604], [9.053, 0.659, 0.615], [10.52, 2.125, 4.052], [5.695, 5.082, 9.762], [2.026, 8.898, 9.378], [8.385, 9.82, 6.479], [9.717, 2.629, 7.864], [6.292, 4.914, 3.696], [3.621, 8.775, 7.258], [10.357, 4.971, 2.658]], "Si": [[8.891, 7.87, 3.273]], "Te": [[3.456, 8.765, 1.292], [5.34, 8.213, 6.675], [8.632, 2.065, 4.63], [1.439, 2.563, 5.08], [6.012, 6.288, 2.49], [9.362, 5.148, 1.042], [10.355, 7.937, 6.238], [0.963, 11.173, 10.383], [3.854, 5.416, 8.816], [2.604, 7.398, 4.893], [10.803, 4.264, 7.562], [7.911, 10.697, 0.876], [9.55, 2.714, 10.113], [6.839, 2.113, 7.662], [8.074, 10.304, 8.431], [9.711, 7.957, 10.576], [1.673, 3.039, 10.927], [5.09, 0.28, 4.944], [3.071, 0.664, 2.162], [1.511, 7.203, 10.044], [10.261, 1.333, 2.175], [7.606, 5.519, 8.795], [1.601, 10.135, 6.662], [2.576, 4.666, 2.554]], "Ti": [[5.095, 4.464, 11.485], [8.854, 10.502, 4.824], [4.053, 9.167, 9.282], [10.703, 5.313, 4.454], [10.769, 0.837, 7.263]]}}, "run_times": ["melt and quench on the learned potential PET-MAD-S 1.6 (with VASP's single points, to correct its pressure), 6 runs (98 to 103 atoms): 5,442 to 6,014 s each on 4 vCPUs (AMD EPYC).", "r²SCAN+rVV10 relaxation in VASP, 6 runs (98 to 103 atoms): 427 to 1,624 s each on 16 vCPUs (AMD EPYC, Intel Xeon).", "r²SCAN response to a field in VASP, 4 runs (98 to 103 atoms): 845 to 1,872 s each on 16 vCPUs (AMD EPYC, Intel Xeon).", "r²SCAN response to a field in VASP (again, by damped steps, as the Born charges had missed their sum rule) (100 atoms): 2,418 s on 16 vCPUs (AMD EPYC).", "r²SCAN+rVV10 force constants in VASP, 4 runs (98 to 103 atoms): 550 to 703 s each on 16 vCPUs (AMD EPYC, Intel Xeon).", "r²SCAN+rVV10 elastic constants in VASP, 6 runs (98 to 103 atoms): 772 to 1,563 s each on 16 vCPUs (AMD EPYC, Intel Xeon).", "HSE06 levels in VASP, 4 runs (98 to 103 atoms): 183 to 309 s each on 16 vCPUs (AMD EPYC, Intel Xeon).", "r²SCAN optical spectrum in VASP, 4 runs (98 to 103 atoms): 593 to 729 s each on 16 vCPUs (AMD EPYC, Intel Xeon)."]}